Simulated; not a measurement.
{"formula": "Mg2VO4", "space_group": "I4_1/amd", "property": "vacancy", "of": {"defect": "Mg vacancy", "charge": 0}, "method": {"name": "r²SCAN+U (U = 1 eV on V) supercell, relaxed in a fixed cell", "program": "dft", "known_error": ""}, "notes": ["It is in a ferromagnetic supercell of 84 atoms that repeats every 10.2 Å.", "In the compound the chemical potential of Mg is at most its element's, and wherever it is lower, the vacancy costs less by as much.", "Only the neutral defect was calculated, though in a crystal with a gap a charged one may cost less.", "The remaining notes are on the crystal's structure and ground state.", "A real form can lie above another if it is made at high pressure or temperature. DFT can also misrank two forms, as r²SCAN puts rutile above anatase, and hcp Co above bcc.", "r²SCAN+U can choose the wrong magnetic order, or give one to a crystal that really has none.", "A U can give moments to a compound with one d electron that really has none, as it does the metal SrVO₃, and VO₂, whose ions really pair."], "caution": "The crystal's structure or ground state is in some doubt; see the notes after the results.", "structure": {"origin_choice": 2, "cell": {"a": 5.84, "c": 8.467}, "sites": [["Mg", "8c", 0, 0, 0], ["V", "4b", 0, 0.25, 0.375], ["O", "16h", 0, 0.0018, 0.2454]], "relaxed_in": "r²SCAN+U (U = 1 eV on V)", "starting_structure": "a calculated one from the Materials Project"}, "values": {"formation_energy_with_its_atom_put_in_its_element_eV": 4.0, "element_as": "hcp Mg (space group P6_3/mmc)", "change_of_net_moment_muB": -2.0}, "ground_state": {"method": "r²SCAN+U", "program": "dft", "energy_above_hull_meV_per_atom": 43, "magnetic_order": "ferromagnetic", "kind_of_order_is_decided_in_this_method": false}, "notes_on_the_results": {"notes": ["Relaxing moves the nearest atoms: 6 O by 0.17 Å outwards on average.", "The crystal's gap in r²SCAN+U is 0.70 eV, and the vacancy leaves no level deep in it, and no free electrons or holes. Its filled levels lie up to about 0.1 eV above the valence band.", "If Mg's charge in the crystal is +2, as was assumed, its vacancy leaves two holes. A U can hold them on single atoms, so relaxations were started with them on chosen atoms, and with none chosen. In the lowest, they go mainly to 2 V at 3.5 Å from the empty site. The moment within those atoms' spheres is 0.0 μB, against 0.8 in the crystal. Of the three starts, one ended in that state. The start on 2 V at 3.4 Å ended with them on 2 V at 3.4 Å, 0.02 eV higher. The start on 1 V at 3.4 Å and 1 V at 5.5 Å ended with them on 1 V at 3.4 Å and 1 V at 3.5 Å, 0.04 eV higher. No start put a lone hole on a single anion. Other placements may be lower.", "A learned potential (PET-OMat) gave DFT its first guess, and found no other low minimum by pushing the atoms around this vacancy. Two further starting structures for DFT had a new bond between two of the vacancy's anions. Those gave no clearly lower form.", "The remaining notes are on the crystal's structure and ground state.", "Another structure of this formula, one built by analogy in space group Imma, lies 29 meV per atom below the crystal.", "The magnetic order is undecided, since the lowest states are too close to rank with confidence.", "The gap depends on the order: in r²SCAN+U and on the same k-points, another state, with opposed spins and no net moment, has a gap that is 0.11 eV wider."]}, "run_times": {"this_property": ["The learned potential PET-OMat, relaxations of a supercell with a vacancy (83 atoms, 1 defect position): 96 s on 16 vCPUs (AMD EPYC).", "r²SCAN+U relaxation in a fixed cell, 10 runs (18 k-points, spin-polarised): from 3.2 min (84 atoms, 7 steps) to 27 min (83 atoms, 26 steps) on 16 vCPUs (Intel Xeon), summing to 2.4 h.", "r²SCAN+U single point, 2 runs (14 atoms, spin-polarised): 23 s (108 k-points) and 29 s (384 k-points) on 4 vCPUs.", "r²SCAN+U single point, 2 runs (83 atoms, 4×4×4 k-mesh, spin-polarised): 3.5 to 5.7 min each on 16 vCPUs (Intel Xeon).", "Together these used 41 vCPU-hours.", "Its runs, timed or not, include those on the perfect crystal, but not any shared ones behind its element's energy."]}}